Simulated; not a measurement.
{"formula": "Na2Ta4O11", "space_group": "R-3c", "property": "point defect", "of": {"defect": "interstitial Na"}, "method": {"name": "HSE06 supercell at one k-point, with the atoms held where r²SCAN left them after a search in PBEsol, and corrected for its size", "program": "VASP 6.6.1, with our DFT code for the band gap and the permittivities, and pydefect 0.10.1 for the correction"}, "notes": ["Charges from +1 to −1 were calculated, in a supercell of 102 atoms whose images lie 10.8 Å apart. There, at one mean-value k-point, away from Γ, VASP relaxed seven defect structures with PBEsol, and then, with r²SCAN, the best at each charge that the defect held. A relaxation stops, often at its first step in the second functional, once it is predicted to gain under 4 meV more in the first or 8 meV in the second, and that gain is counted. One that runs out of steps may have up to 50 meV left. The size correction (after Kumagai and Oba) uses a static permittivity of 43 to 75 by axis.", "A charge more negative than 0 would be unusual for this defect, and isn't counted.", "Only its likeliest places were calculated, so a lower one may have been missed. Only the nearest neighbours are listed, so longer bonds may be left out.", "In such a compound of Ta, HSE06's gap may be too wide as well as too narrow, and the levels' depths err with it.", "The remaining notes are on the crystal's structure and ground state.", "In a wide-gap oxide of Ti, V, Nb, Ta, Mo or W, the gap in r²SCAN is typically 0 to 15% below the measured edge of absorption, by our tests.", "With spin–orbit coupling a gap in r²SCAN is usually too narrow, so it needn't be nearer the real one than the gap without."], "caution": "Some of these results are doubtful; see the notes after them.", "structure": {"cell": {"a": 6.212, "c": 36.685}, "sites": [["Na", "12c", 0, 0, 0.1655], ["Ta", "6b", 0, 0, 0], ["Ta", "18e", 0.3633, 0, 0.25], ["O", "12c", 0, 0, 0.0939], ["O", "18e", 0.752, 0, 0.25], ["O", "36f", 0.0319, 0.2775, 0.5307]], "relaxed_in": "r²SCAN", "starting_structure": "a measured one from the Crystallography Open Database"}, "values": {"host_band_gap_eV": 5.01, "stable_charges": [1], "further_charges_may_be_stable": true, "transition_levels": []}, "ground_state": {"method": "r²SCAN", "program": "our DFT code", "energy_above_hull_meV_per_atom": 0, "magnetic_order": "none"}, "notes_on_the_results": {"notes": ["VASP then ran HSE06 on three of the defect's structures and on the perfect cell, with the atoms held. Those are the states that were stable in r²SCAN or might become so, and the hybrid hasn't tested any other charge. The valence-band top is the perfect cell's highest level, moved by r²SCAN's step from its k-point to the true top, and the gap of 5.0 eV is HSE06's by our DFT code. These values leave out spin–orbit coupling, which narrows the ground state's gap by 0.13 eV.", "The study in r²SCAN has these doubts. At a charge of −1, but for the move of the conduction-band bottom to HSE06's, electrons are bound hardly more deeply than in the perfect crystal, if at all, and may lie on the host. So that charge isn't counted. Whether a charge more negative than +1 is stable isn't known, since that turns on an energy that this method can't give. The hybrid ran only on its structures, so a level beside a charge of −1 isn't settled here either.", "As the Fermi level rises through the gap, the defect's charge seems to go from +1 to −1. (+1/−1) isn't settled, and came out 4.67 eV above the valence-band top and 0.34 eV below the conduction-band bottom. It takes more than one electron at once (negative U), and there the charge 0 lies 0.28 eV higher.", "Counting from the valence-band top, the study from r²SCAN's energies, in the same gap, has (+1/−1) at 4.59 eV. Not all of that study's levels are settled.", "At a charge of +1, it has 5 O at 2.15 to 2.30 Å and 1 Na at 2.54 Å. At a charge of −1, it has 5 O at 2.11 to 2.30 Å and 1 Na at 2.54 Å, and one Na atom has moved 0.8 Å away from it.", "At a charge of −1 the defect has more electrons than its kind usually holds. The extra electrons may be trapped on the host's atoms beside it, and no run shows whether they would be lower if trapped far away.", "The remaining notes are on the crystal's structure and ground state.", "The ground state's band edges weren't searched for again with spin–orbit coupling, so its gap with that may be too wide."], "on_the_method": {"known_error": "This sort of defect wasn't checked systematically, but donors' levels deeper than 0.1 eV were 0.3 eV from measured ones on average, and anion vacancies' 0.5 eV."}}, "run_times": {"this_property": ["Our DFT code, r²SCAN single point (34 atoms, 32 k-points): 26 s on 4 vCPUs (Intel Xeon).", "Our DFT code, HSE06 single point (34 atoms, 16 k-points): 34 s on 16 vCPUs (AMD EPYC).", "Our DFT code, r²SCAN single point with band energies (34 atoms, 50 k-points, bands at 4 k-points): 13 s on 4 vCPUs (AMD EPYC).", "Our DFT code, r²SCAN DFPT Γ-point phonons, permittivity and Born charges with their ground state (34 atoms, 32 k-points, further k-points of its own for the field's response): 93 s on 16 vCPUs (AMD EPYC).", "pydefect, finite-size charge corrections, 16 runs: 2 to 3 s each on 4 vCPUs, summing to 35 s.", "Its runs, timed or not, include those on the perfect crystal, and the semilocal search for the defect's structures."]}}